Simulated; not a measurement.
{"material": "amorphous Si₀.₈In₀.₂O₁.₉ on GaN", "family": "amorphous insulators on GaN and silicon carbide", "design": {"channel": "GaN", "host": "Si", "guest": "In", "share": 0.2, "nitrogen": 0}, "what": "one periodic stack of amorphous Si₀.₈In₀.₂O₁.₉ and GaN(0001), with two interfaces", "formula": "Ga120In8H18N120O85Si32", "method": "Quenched from the melt with the learned potential PET-MAD, and partly relaxed in r²SCAN with the channel's inner planes held. The barriers use this stack's line-up, HSE06 edges for the channel, and dielectric-dependent PBE0 edges for the vibrating glass. The channel is two mirrored halves, whose backs are capped with hydrogen and face each other across a gap.", "check_against_measurements": {"summary": "Barriers for holes were compared with 18 photoemission values from three groups, mostly of simple oxides on GaN. A change of insulator within one group's values was 0.63 eV off, against 1.03 eV for predicting no change, but among the metal oxides alone it was hardly better than predicting no change. Barriers for electrons failed the same check (1.6 eV off, no better than no change), and oxynitrides, the interface's own dipole and the other properties are unchecked.", "properties": {"barrier for holes": {"bar": "missed, with an error in a change of 0.63 eV, where 0.5 was allowed and predicting no change gives 1.03", "least_change_taken_as_resolved": "0.65 eV"}}, "failed": {"barrier for electrons": "an error in a change of 1.63 eV, against a bar of 0.50 and 1.60 for predicting no change"}}, "known_limit": "Against 12 measured cases on GaN and SiC, ten of this method's conduction edges were within about 0.8 eV, as often high as low. MgO's was about 3 eV too low, and that of an oxide of Al and Ti 1.5 eV too high. So a change in the barrier for electrons between insulators was no better than predicting none.", "caveats": ["By our own rule, a cell is partly crystallised if its cations' strongest Bragg peak is over half a perfect crystal's. Glassy ones have 0.15 to 0.4 of it, and some lie between.", "The hybrid's gaps of these glasses can miss those of real films by about 2 eV either way. Silica's is 9.9 eV against a measured 8.9 (Afanas'ev and Stesmans, 2000), and MgO's barriers on GaN are 2.3 eV for holes and 0.1 for electrons, against a measured 1.2 and 2.8 (Supardan and colleagues, 2019)."], "against_photoemission": "This very pair wasn't compared. In the check's SiO₂ on GaN, the barrier for holes is within 0.1 eV of the median of 2 series of measurements (whose values span 1.2 eV). This design may miss by another amount.", "quench_ps": 13.8, "partly_crystallised": false, "strongest_bragg_peak_of_the_cations": 0.213, "barriers_ev": {"electrons": 0.811, "holes": 3.126}, "r2scan_gap_at_one_k_point_ev": 0.699, "largest_force_left_ev_angstrom": 0.512, "structure_from_learned_potential": {"lattice_angstrom": [[9.567, 5.524, 0.0], [-9.567, 5.524, 0.0], [0.0, 0.0, 47.051]], "sites_fractional": [["Ga", 0.0011, 0.4993, 0.5958], ["Ga", 0.1597, 0.8314, 0.5943], ["Ga", 0.9936, 0.9972, 0.5936], ["Ga", 0.1827, 0.3317, 0.5964], ["Ga", 0.3261, 0.6671, 0.599], ["Ga", 0.337, 0.1765, 0.5994], ["Ga", 0.4982, 0.4989, 0.5997], ["Ga", 0.6637, 0.8449, 0.6003], ["Ga", 0.4916, 0.0159, 0.596], ["Ga", 0.6696, 0.3413, 0.5968], ["Ga", 0.8313, 0.6675, 0.5933], ["Ga", 0.837, 0.1688, 0.5987], ["N", 0.1653, 0.6675, 0.582], ["N", 0.3219, 1.0, 0.5814], ["N", 0.1625, 0.159, 0.5816], ["N", 0.339, 0.5077, 0.5836], ["N", 0.4931, 0.8407, 0.5858], ["N", 0.5028, 0.3389, 0.5829], ["N", 0.6631, 0.6727, 0.585], ["N", 0.8283, 0.0003, 0.5824], ["N", 0.6702, 0.173, 0.5842], ["N", 0.8374, 0.504, 0.5815], ["N", 0.9933, 0.8316, 0.5806], ["N", 0.0081, 0.3318, 0.5837], ["Ga", 0.167, 0.6665, 0.5412], ["Ga", 0.3318, 0.0005, 0.5409], ["Ga", 0.167, 0.1659, 0.5409], ["Ga", 0.3346, 0.5014, 0.542], ["Ga", 0.4986, 0.834, 0.5429], ["Ga", 0.4999, 0.334, 0.5419], ["Ga", 0.6648, 0.6676, 0.5424], ["Ga", 0.8318, 0.9997, 0.5415], ["Ga", 0.6679, 0.1678, 0.542], ["Ga", 0.834, 0.5002, 0.5406], ["Ga", 0.9995, 0.8332, 0.54], ["Ga", 0.0013, 0.3322, 0.5421], ["N", 0.0, 0.5, 0.5275], ["N", 0.1667, 0.8333, 0.5275], ["N", 0.0, 0.0, 0.5275], ["N", 0.1667, 0.3333, 0.5275], ["N", 0.3333, 0.6667, 0.5275], ["N", 0.3333, 0.1667, 0.5275], ["N", 0.5, 0.5, 0.5275], ["N", 0.6667, 0.8333, 0.5275], ["N", 0.5, 0.0, 0.5275], ["N", 0.6667, 0.3333, 0.5275], ["N", 0.8333, 0.6667, 0.5275], ["N", 0.8333, 0.1667, 0.5275], ["Ga", 0.0, 0.5, 0.4859], ["Ga", 0.1667, 0.8333, 0.4859], ["Ga", 0.0, 0.0, 0.4859], ["Ga", 0.1667, 0.3333, 0.4859], ["Ga", 0.3333, 0.6667, 0.4859], ["Ga", 0.3333, 0.1667, 0.4859], ["Ga", 0.5, 0.5, 0.4859], ["Ga", 0.6667, 0.8333, 0.4859], ["Ga", 0.5, 0.0, 0.4859], ["Ga", 0.6667, 0.3333, 0.4859], ["Ga", 0.8333, 0.6667, 0.4859], ["Ga", 0.8333, 0.1667, 0.4859], ["N", 0.1667, 0.6667, 0.4723], ["N", 0.3333, 1.0, 0.4723], ["N", 0.1667, 0.1667, 0.4723], ["N", 0.3333, 0.5, 0.4723], ["N", 0.5, 0.8333, 0.4723], ["N", 0.5, 0.3333, 0.4723], ["N", 0.6667, 0.6667, 0.4723], ["N", 0.8333, 1.0, 0.4723], ["N", 0.6667, 0.1667, 0.4723], ["N", 0.8333, 0.5, 0.4723], ["N", 0.0, 0.8333, 0.4723], ["N", 1.0, 0.3333, 0.4723], ["Ga", 0.1667, 0.6667, 0.4307], ["Ga", 0.3333, 1.0, 0.4307], ["Ga", 0.1667, 0.1667, 0.4307], ["Ga", 0.3333, 0.5, 0.4307], ["Ga", 0.5, 0.8333, 0.4307], ["Ga", 0.5, 0.3333, 0.4307], ["Ga", 0.6667, 0.6667, 0.4307], ["Ga", 0.8333, 1.0, 0.4307], ["Ga", 0.6667, 0.1667, 0.4307], ["Ga", 0.8333, 0.5, 0.4307], ["Ga", 0.0, 0.8333, 0.4307], ["Ga", 1.0, 0.3333, 0.4307], ["N", 0.0, 0.5, 0.4171], ["N", 0.1667, 0.8333, 0.4171], ["N", 0.0, 0.0, 0.4171], ["N", 0.1667, 0.3333, 0.4171], ["N", 0.3333, 0.6667, 0.4171], ["N", 0.3333, 0.1667, 0.4171], ["N", 0.5, 0.5, 0.4171], ["N", 0.6667, 0.8333, 0.4171], ["N", 0.5, 0.0, 0.4171], ["N", 0.6667, 0.3333, 0.4171], ["N", 0.8333, 0.6667, 0.4171], ["N", 0.8333, 0.1667, 0.4171], ["Ga", 0.0, 0.5, 0.3755], ["Ga", 0.1667, 0.8333, 0.3755], ["Ga", 0.0, 0.0, 0.3755], ["Ga", 0.1667, 0.3333, 0.3755], ["Ga", 0.3333, 0.6667, 0.3755], ["Ga", 0.3333, 0.1667, 0.3755], ["Ga", 0.5, 0.5, 0.3755], ["Ga", 0.6667, 0.8333, 0.3755], ["Ga", 0.5, 0.0, 0.3755], ["Ga", 0.6667, 0.3333, 0.3755], ["Ga", 0.8333, 0.6667, 0.3755], ["Ga", 0.8333, 0.1667, 0.3755], ["N", 0.1667, 0.6667, 0.3619], ["N", 0.3333, 1.0, 0.3619], ["N", 0.1667, 0.1667, 0.3619], ["N", 0.3333, 0.5, 0.3619], ["N", 0.5, 0.8333, 0.3619], ["N", 0.5, 0.3333, 0.3619], ["N", 0.6667, 0.6667, 0.3619], ["N", 0.8333, 1.0, 0.3619], ["N", 0.6667, 0.1667, 0.3619], ["N", 0.8333, 0.5, 0.3619], ["N", 0.0, 0.8333, 0.3619], ["N", 1.0, 0.3333, 0.3619], ["H", 0.3333, 1.0, 0.3402], ["H", 0.1667, 0.1667, 0.3402], ["H", 0.3333, 0.5, 0.3402], ["H", 0.5, 0.8333, 0.3402], ["H", 0.6667, 0.6667, 0.3402], ["H", 0.6667, 0.1667, 0.3402], ["H", 0.8333, 0.5, 0.3402], ["H", 0.0, 0.8333, 0.3402], ["H", 1.0, 0.3333, 0.3402], ["Ga", 0.9979, 0.4948, 0.9999], ["Ga", 0.1632, 0.8293, 0.0037], ["Ga", 0.9913, 0.9903, 0.9985], ["Ga", 0.1643, 0.3291, 0.0009], ["Ga", 0.3304, 0.6605, 0.003], ["Ga", 0.334, 0.163, 0.9986], ["Ga", 0.4978, 0.4899, 0.9976], ["Ga", 0.6561, 0.8205, 0.9988], ["Ga", 0.4926, 0.9911, 0.9979], ["Ga", 0.6622, 0.3268, 0.9985], ["Ga", 0.8291, 0.6592, 0.0013], ["Ga", 0.8378, 0.1606, 0.9992], ["N", 0.1624, 0.6601, 0.0157], ["N", 0.3332, 0.9988, 0.0144], ["N", 0.16, 0.157, 0.0117], ["N", 0.3364, 0.4966, 0.0145], ["N", 0.4966, 0.8288, 0.0142], ["N", 0.4978, 0.3271, 0.0147], ["N", 0.6614, 0.6586, 0.0135], ["N", 0.8255, 0.9867, 0.013], ["N", 0.6661, 0.1575, 0.0111], ["N", 0.8306, 0.4921, 0.0134], ["N", 0.9956, 0.8307, 0.0144], ["N", 0.9972, 0.328, 0.0148], ["Ga", 0.1658, 0.6651, 0.056], ["Ga", 0.3348, 0.0014, 0.0551], ["Ga", 0.1662, 0.1649, 0.0541], ["Ga", 0.335, 0.4996, 0.0552], ["Ga", 0.5002, 0.8336, 0.055], ["Ga", 0.5, 0.3331, 0.0548], ["Ga", 0.6649, 0.6651, 0.0545], ["Ga", 0.8321, 0.9978, 0.0545], ["Ga", 0.6666, 0.1654, 0.0536], ["Ga", 0.8328, 0.4982, 0.0546], ["Ga", 0.9991, 0.8336, 0.0554], ["Ga", 0.9997, 0.3329, 0.0552], ["N", 0.0, 0.5, 0.0688], ["N", 0.1667, 0.8333, 0.0688], ["N", 0.0, 0.0, 0.0688], ["N", 0.1667, 0.3333, 0.0688], ["N", 0.3333, 0.6667, 0.0688], ["N", 0.3333, 0.1667, 0.0688], ["N", 0.5, 0.5, 0.0688], ["N", 0.6667, 0.8333, 0.0688], ["N", 0.5, 0.0, 0.0688], ["N", 0.6667, 0.3333, 0.0688], ["N", 0.8333, 0.6667, 0.0688], ["N", 0.8333, 0.1667, 0.0688], ["Ga", 0.0, 0.5, 0.1104], ["Ga", 0.1667, 0.8333, 0.1104], ["Ga", 0.0, 0.0, 0.1104], ["Ga", 0.1667, 0.3333, 0.1104], ["Ga", 0.3333, 0.6667, 0.1104], ["Ga", 0.3333, 0.1667, 0.1104], ["Ga", 0.5, 0.5, 0.1104], ["Ga", 0.6667, 0.8333, 0.1104], ["Ga", 0.5, 0.0, 0.1104], ["Ga", 0.6667, 0.3333, 0.1104], ["Ga", 0.8333, 0.6667, 0.1104], ["Ga", 0.8333, 0.1667, 0.1104], ["N", 0.1667, 0.6667, 0.124], ["N", 0.3333, 1.0, 0.124], ["N", 0.1667, 0.1667, 0.124], ["N", 0.3333, 0.5, 0.124], ["N", 0.5, 0.8333, 0.124], ["N", 0.5, 0.3333, 0.124], ["N", 0.6667, 0.6667, 0.124], ["N", 0.8333, 1.0, 0.124], ["N", 0.6667, 0.1667, 0.124], ["N", 0.8333, 0.5, 0.124], ["N", 0.0, 0.8333, 0.124], ["N", 1.0, 0.3333, 0.124], ["Ga", 0.1667, 0.6667, 0.1656], ["Ga", 0.3333, 1.0, 0.1656], ["Ga", 0.1667, 0.1667, 0.1656], ["Ga", 0.3333, 0.5, 0.1656], ["Ga", 0.5, 0.8333, 0.1656], ["Ga", 0.5, 0.3333, 0.1656], ["Ga", 0.6667, 0.6667, 0.1656], ["Ga", 0.8333, 1.0, 0.1656], ["Ga", 0.6667, 0.1667, 0.1656], ["Ga", 0.8333, 0.5, 0.1656], ["Ga", 0.0, 0.8333, 0.1656], ["Ga", 1.0, 0.3333, 0.1656], ["N", 0.0, 0.5, 0.1792], ["N", 0.1667, 0.8333, 0.1792], ["N", 0.0, 0.0, 0.1792], ["N", 0.1667, 0.3333, 0.1792], ["N", 0.3333, 0.6667, 0.1792], ["N", 0.3333, 0.1667, 0.1792], ["N", 0.5, 0.5, 0.1792], ["N", 0.6667, 0.8333, 0.1792], ["N", 0.5, 0.0, 0.1792], ["N", 0.6667, 0.3333, 0.1792], ["N", 0.8333, 0.6667, 0.1792], ["N", 0.8333, 0.1667, 0.1792], ["Ga", 0.0, 0.5, 0.2208], ["Ga", 0.1667, 0.8333, 0.2208], ["Ga", 0.0, 0.0, 0.2208], ["Ga", 0.1667, 0.3333, 0.2208], ["Ga", 0.3333, 0.6667, 0.2208], ["Ga", 0.3333, 0.1667, 0.2208], ["Ga", 0.5, 0.5, 0.2208], ["Ga", 0.6667, 0.8333, 0.2208], ["Ga", 0.5, 0.0, 0.2208], ["Ga", 0.6667, 0.3333, 0.2208], ["Ga", 0.8333, 0.6667, 0.2208], ["Ga", 0.8333, 0.1667, 0.2208], ["N", 0.1667, 0.6667, 0.2344], ["N", 0.3333, 1.0, 0.2344], ["N", 0.1667, 0.1667, 0.2344], ["N", 0.3333, 0.5, 0.2344], ["N", 0.5, 0.8333, 0.2344], ["N", 0.5, 0.3333, 0.2344], ["N", 0.6667, 0.6667, 0.2344], ["N", 0.8333, 1.0, 0.2344], ["N", 0.6667, 0.1667, 0.2344], ["N", 0.8333, 0.5, 0.2344], ["N", 0.0, 0.8333, 0.2344], ["N", 1.0, 0.3333, 0.2344], ["H", 0.3333, 1.0, 0.2561], ["H", 0.1667, 0.1667, 0.2561], ["H", 0.3333, 0.5, 0.2561], ["H", 0.5, 0.8333, 0.2561], ["H", 0.6667, 0.6667, 0.2561], ["H", 0.6667, 0.1667, 0.2561], ["H", 0.8333, 0.5, 0.2561], ["H", 0.0, 0.8333, 0.2561], ["H", 1.0, 0.3333, 0.2561], ["O", 0.3035, 0.9104, 0.8307], ["Si", 0.4411, 0.4674, 0.7325], ["O", 0.2754, 0.8653, 0.7528], ["O", 0.5225, 0.7617, 0.9066], ["O", 0.0238, 0.4823, 0.9619], ["Si", 0.8862, 0.7716, 0.938], ["O", 0.635, 0.3094, 0.9606], ["Si", 0.9139, 0.0647, 0.9385], ["O", 0.534, 0.5784, 0.7583], ["O", 0.9878, 0.7499, 0.9168], ["Si", 0.698, 0.5348, 0.6489], ["O", 0.1654, 0.852, 0.8765], ["O", 0.2916, 0.6572, 0.9629], ["O", 0.851, 0.3759, 0.7465], ["Si", 0.6849, 0.2145, 0.7417], ["Si", 0.4632, 0.1821, 0.7849], ["Si", 0.6657, 0.8771, 0.8271], ["O", 0.1692, 0.8216, 0.9658], ["O", 0.7967, 0.7021, 0.7817], ["Si", 0.6959, 0.1502, 0.8013], ["O", 0.1882, 0.4861, 0.9179], ["O", 0.0479, 0.8701, 0.7637], ["O", 0.4996, 0.2652, 0.6744], ["Si", 0.653, 0.8149, 0.9283], ["O", 0.7403, 0.143, 0.7684], ["O", 0.8432, 0.1502, 0.6368], ["In", 0.1264, 0.3401, 0.8189], ["Si", 0.1227, 0.2806, 0.749], ["Si", 0.5002, 0.3162, 0.9481], ["O", 0.9866, 0.9708, 0.6333], ["Si", 0.9962, 0.8368, 0.6464], ["O", 0.3572, 0.1819, 0.9606], ["O", 0.2917, 0.356, 0.7471], ["O", 0.0957, 0.3457, 0.8725], ["In", 0.0057, 0.1562, 0.6596], ["O", 0.6943, 0.0328, 0.8219], ["O", 0.0794, 0.5006, 0.8242], ["O", 0.2985, 0.3016, 0.6248], ["O", 0.284, 0.6257, 0.6367], ["O", 0.1445, 0.3767, 0.6583], ["O", 0.5297, 0.3915, 0.7241], ["O", 0.002, 0.6658, 0.7998], ["O", 0.5948, 0.0524, 0.7268], ["O", 0.8384, 0.6913, 0.6388], ["O", 0.1142, 0.5784, 0.6829], ["O", 0.4151, 0.7622, 0.7326], ["Si", 0.1061, 0.7337, 0.9005], ["Si", 0.1119, 0.2097, 0.8851], ["In", 0.3442, 0.3893, 0.666], ["O", 0.5341, 0.1138, 0.8045], ["O", 0.208, 0.0203, 0.7216], ["O", 0.4522, 0.2947, 0.8044], ["Si", 0.4622, 0.4082, 0.827], ["O", 0.4503, 0.1248, 0.6256], ["In", 0.8702, 0.0479, 0.7302], ["O", 0.0269, 0.1575, 0.9148], ["O", 0.3258, 0.7024, 0.7861], ["O", 0.6324, 0.7939, 0.7973], ["O", 0.5513, 0.5302, 0.6396], ["O", 0.1313, 0.5932, 0.7481], ["O", 0.7598, 0.9834, 0.9247], ["O", 0.7063, 0.4127, 0.6328], ["Si", 0.9599, 0.7847, 0.7911], ["Si", 0.6321, 0.6547, 0.786], ["O", 0.7522, 0.7491, 0.92], ["O", 0.9921, 0.133, 0.8155], ["Si", 0.4724, 0.1164, 0.6599], ["O", 0.1138, 0.8144, 0.6319], ["O", 0.3208, 0.409, 0.8317], ["O", 0.9204, 0.1545, 0.9656], ["O", 0.3778, 0.1116, 0.8723], ["In", 0.8239, 0.4764, 0.8431], ["O", 0.6945, 0.2914, 0.709], ["Si", 0.4173, 0.2658, 0.8838], ["O", 0.5088, 0.4597, 0.9601], ["Si", 0.9673, 0.0034, 0.8343], ["O", 0.7082, 0.5184, 0.6829], ["O", 0.5701, 0.8733, 0.6877], ["O", 0.0892, 0.3533, 0.7758], ["Si", 0.451, 0.7728, 0.8772], ["O", 0.5032, 0.3079, 0.9133], ["O", 0.5735, 0.2442, 0.759], ["In", 0.2072, 0.7131, 0.8173], ["O", 0.5067, 0.3766, 0.8586], ["O", 0.0472, 0.1124, 0.7527], ["O", 0.0393, 0.8811, 0.6794], ["O", 0.4055, 0.5097, 0.7019], ["O", 0.2027, 0.3823, 0.9646], ["Si", 0.1665, 0.492, 0.9511], ["O", 0.4445, 0.9313, 0.9609], ["Si", 0.2884, 0.7264, 0.7543], ["Si", 0.6784, 0.9859, 0.664], ["O", 0.0362, 0.2877, 0.7208], ["O", 0.3014, 0.6277, 0.8713], ["O", 0.8482, 0.6677, 0.9637], ["O", 0.1841, 0.1588, 0.6784], ["O", 0.95, 0.9407, 0.953], ["O", 0.3207, 0.0086, 0.6737], ["O", 0.8059, 0.3103, 0.8115], ["O", 0.2423, 0.7652, 0.9195], ["Si", 0.1574, 0.5071, 0.8856], ["O", 0.0008, 0.4854, 0.6337], ["O", 0.6114, 0.7848, 0.9614], ["O", 0.0035, 0.8934, 0.818], ["O", 0.8051, 0.8995, 0.8433], ["O", 0.688, 0.8786, 0.7375], ["O", 0.304, 0.0875, 0.7743], ["Si", 0.1919, 0.0194, 0.688], ["O", 0.6593, 0.8809, 0.6379], ["O", 0.2747, 0.2691, 0.8907], ["O", 0.5865, 0.5543, 0.8142], ["O", 0.429, 0.9066, 0.8786], ["O", 0.0542, 0.5757, 0.8871], ["O", 0.0546, 0.0769, 0.8639], ["In", 0.0074, 0.4605, 0.7155], ["Si", 0.1361, 0.5232, 0.6527], ["Si", 0.5639, 0.8914, 0.7216], ["O", 0.5408, 0.7875, 0.8493], ["Si", 0.3233, 0.9514, 0.8636], ["O", 0.8273, 0.0504, 0.685], ["Si", 0.2935, 0.8077, 0.9517], ["Si", 0.2071, 0.9625, 0.7529], ["O", 0.5962, 0.0796, 0.6606], ["Si", 0.6117, 0.3672, 0.6989], ["In", 0.9718, 0.4593, 0.7827]]}, "structure_after_r2scan": {"lattice_angstrom": [[9.567, 5.524, 0.0], [-9.567, 5.524, 0.0], [0.0, 0.0, 47.051]], "sites_fractional": [["Ga", 0.0045, 0.5017, 0.5953], ["Ga", 0.1648, 0.8347, 0.5941], ["Ga", 0.9977, 0.9996, 0.5937], ["Ga", 0.1831, 0.3335, 0.5959], ["Ga", 0.3292, 0.668, 0.5987], ["Ga", 0.3384, 0.1782, 0.6], ["Ga", 0.506, 0.5067, 0.598], ["Ga", 0.667, 0.8513, 0.6003], ["Ga", 0.4953, 0.0188, 0.5963], ["Ga", 0.6725, 0.3437, 0.5968], ["Ga", 0.8361, 0.6712, 0.5932], ["Ga", 0.845, 0.1745, 0.5976], ["N", 0.1695, 0.6703, 0.5821], ["N", 0.3269, 0.0044, 0.5817], ["N", 0.1668, 0.1619, 0.5817], ["N", 0.3424, 0.509, 0.5835], ["N", 0.4954, 0.8425, 0.5859], ["N", 0.5034, 0.3406, 0.5834], ["N", 0.669, 0.6787, 0.5849], ["N", 0.8324, 0.0026, 0.5824], ["N", 0.6735, 0.1754, 0.5845], ["N", 0.8399, 0.5065, 0.5815], ["N", 0.998, 0.8344, 0.5807], ["N", 0.0132, 0.3374, 0.5827], ["Ga", 0.1675, 0.6669, 0.5411], ["Ga", 0.3323, 0.001, 0.541], ["Ga", 0.1674, 0.1661, 0.5409], ["Ga", 0.3347, 0.5015, 0.5417], ["Ga", 0.4989, 0.8343, 0.5428], ["Ga", 0.4996, 0.3337, 0.5419], ["Ga", 0.6661, 0.6688, 0.5421], ["Ga", 0.8324, 0.9999, 0.5414], ["Ga", 0.6682, 0.1681, 0.542], ["Ga", 0.8344, 0.5005, 0.5406], ["Ga", 0.0, 0.8337, 0.5399], ["Ga", 0.002, 0.3333, 0.5415], ["N", 0.0, 0.5, 0.5275], ["N", 0.1667, 0.8333, 0.5275], ["N", 0.0, 0.0, 0.5275], ["N", 0.1667, 0.3333, 0.5275], ["N", 0.3333, 0.6667, 0.5275], ["N", 0.3333, 0.1667, 0.5275], ["N", 0.5, 0.5, 0.5275], ["N", 0.6667, 0.8333, 0.5275], ["N", 0.5, 0.0, 0.5275], ["N", 0.6667, 0.3333, 0.5275], ["N", 0.8333, 0.6667, 0.5275], ["N", 0.8333, 0.1667, 0.5275], ["Ga", 0.0, 0.5, 0.4859], ["Ga", 0.1667, 0.8333, 0.4859], ["Ga", 0.0, 0.0, 0.4859], ["Ga", 0.1667, 0.3333, 0.4859], ["Ga", 0.3333, 0.6667, 0.4859], ["Ga", 0.3333, 0.1667, 0.4859], ["Ga", 0.5, 0.5, 0.4859], ["Ga", 0.6667, 0.8333, 0.4859], ["Ga", 0.5, 0.0, 0.4859], ["Ga", 0.6667, 0.3333, 0.4859], ["Ga", 0.8333, 0.6667, 0.4859], ["Ga", 0.8333, 0.1667, 0.4859], ["N", 0.1667, 0.6667, 0.4723], ["N", 0.3333, 1.0, 0.4723], ["N", 0.1667, 0.1667, 0.4723], ["N", 0.3333, 0.5, 0.4723], ["N", 0.5, 0.8333, 0.4723], ["N", 0.5, 0.3333, 0.4723], ["N", 0.6667, 0.6667, 0.4723], ["N", 0.8333, 1.0, 0.4723], ["N", 0.6667, 0.1667, 0.4723], ["N", 0.8333, 0.5, 0.4723], ["N", 0.0, 0.8333, 0.4723], ["N", 1.0, 0.3333, 0.4723], ["Ga", 0.1667, 0.6667, 0.4307], ["Ga", 0.3333, 1.0, 0.4307], ["Ga", 0.1667, 0.1667, 0.4307], ["Ga", 0.3333, 0.5, 0.4307], ["Ga", 0.5, 0.8333, 0.4307], ["Ga", 0.5, 0.3333, 0.4307], ["Ga", 0.6667, 0.6667, 0.4307], ["Ga", 0.8333, 1.0, 0.4307], ["Ga", 0.6667, 0.1667, 0.4307], ["Ga", 0.8333, 0.5, 0.4307], ["Ga", 0.0, 0.8333, 0.4307], ["Ga", 1.0, 0.3333, 0.4307], ["N", 0.0, 0.5, 0.4171], ["N", 0.1667, 0.8333, 0.4171], ["N", 0.0, 0.0, 0.4171], ["N", 0.1667, 0.3333, 0.4171], ["N", 0.3333, 0.6667, 0.4171], ["N", 0.3333, 0.1667, 0.4171], ["N", 0.5, 0.5, 0.4171], ["N", 0.6667, 0.8333, 0.4171], ["N", 0.5, 0.0, 0.4171], ["N", 0.6667, 0.3333, 0.4171], ["N", 0.8333, 0.6667, 0.4171], ["N", 0.8333, 0.1667, 0.4171], ["Ga", 0.0, 0.5, 0.3755], ["Ga", 0.1667, 0.8333, 0.3755], ["Ga", 0.0, 0.0, 0.3755], ["Ga", 0.1667, 0.3333, 0.3755], ["Ga", 0.3333, 0.6667, 0.3755], ["Ga", 0.3333, 0.1667, 0.3755], ["Ga", 0.5, 0.5, 0.3755], ["Ga", 0.6667, 0.8333, 0.3755], ["Ga", 0.5, 0.0, 0.3755], ["Ga", 0.6667, 0.3333, 0.3755], ["Ga", 0.8333, 0.6667, 0.3755], ["Ga", 0.8333, 0.1667, 0.3755], ["N", 0.1667, 0.6667, 0.3619], ["N", 0.3333, 1.0, 0.3619], ["N", 0.1667, 0.1667, 0.3619], ["N", 0.3333, 0.5, 0.3619], ["N", 0.5, 0.8333, 0.3619], ["N", 0.5, 0.3333, 0.3619], ["N", 0.6667, 0.6667, 0.3619], ["N", 0.8333, 1.0, 0.3619], ["N", 0.6667, 0.1667, 0.3619], ["N", 0.8333, 0.5, 0.3619], ["N", 0.0, 0.8333, 0.3619], ["N", 1.0, 0.3333, 0.3619], ["H", 0.3333, 1.0, 0.3402], ["H", 0.1667, 0.1667, 0.3402], ["H", 0.3333, 0.5, 0.3402], ["H", 0.5, 0.8333, 0.3402], ["H", 0.6667, 0.6667, 0.3402], ["H", 0.6667, 0.1667, 0.3402], ["H", 0.8333, 0.5, 0.3402], ["H", 0.0, 0.8333, 0.3402], ["H", 1.0, 0.3333, 0.3402], ["Ga", 0.9945, 0.4949, 0.0004], ["Ga", 0.1612, 0.8302, 0.0032], ["Ga", 0.9936, 0.9949, 0.0038], ["Ga", 0.1639, 0.332, 0.0007], ["Ga", 0.3287, 0.6617, 0.0028], ["Ga", 0.3331, 0.1645, 0.9983], ["Ga", 0.4971, 0.492, 0.9976], ["Ga", 0.6559, 0.8227, 0.9989], ["Ga", 0.4896, 0.9904, 0.9971], ["Ga", 0.66, 0.3275, 0.9975], ["Ga", 0.8279, 0.6614, 0.0005], ["Ga", 0.8351, 0.1607, 0.9991], ["N", 0.1613, 0.6613, 0.0152], ["N", 0.3312, 0.9993, 0.0137], ["N", 0.1627, 0.1626, 0.0122], ["N", 0.3348, 0.498, 0.0138], ["N", 0.495, 0.8298, 0.0136], ["N", 0.4969, 0.3286, 0.0142], ["N", 0.6605, 0.6604, 0.013], ["N", 0.8244, 0.9889, 0.0135], ["N", 0.6631, 0.1582, 0.0102], ["N", 0.8277, 0.4937, 0.0128], ["N", 0.9943, 0.8302, 0.0146], ["N", 0.9954, 0.328, 0.0144], ["Ga", 0.1657, 0.6653, 0.056], ["Ga", 0.3346, 0.0014, 0.0549], ["Ga", 0.1678, 0.1672, 0.055], ["Ga", 0.3349, 0.5, 0.0552], ["Ga", 0.4998, 0.8338, 0.055], ["Ga", 0.5001, 0.3334, 0.0547], ["Ga", 0.6649, 0.6653, 0.0545], ["Ga", 0.831, 0.9984, 0.0554], ["Ga", 0.6657, 0.1656, 0.0535], ["Ga", 0.8321, 0.4984, 0.0546], ["Ga", 0.999, 0.8323, 0.0561], ["Ga", 0.9994, 0.3329, 0.0553], ["N", 0.0, 0.5, 0.0688], ["N", 0.1667, 0.8333, 0.0688], ["N", 0.0, 0.0, 0.0688], ["N", 0.1667, 0.3333, 0.0688], ["N", 0.3333, 0.6667, 0.0688], ["N", 0.3333, 0.1667, 0.0688], ["N", 0.5, 0.5, 0.0688], ["N", 0.6667, 0.8333, 0.0688], ["N", 0.5, 0.0, 0.0688], ["N", 0.6667, 0.3333, 0.0688], ["N", 0.8333, 0.6667, 0.0688], ["N", 0.8333, 0.1667, 0.0688], ["Ga", 0.0, 0.5, 0.1104], ["Ga", 0.1667, 0.8333, 0.1104], ["Ga", 0.0, 0.0, 0.1104], ["Ga", 0.1667, 0.3333, 0.1104], ["Ga", 0.3333, 0.6667, 0.1104], ["Ga", 0.3333, 0.1667, 0.1104], ["Ga", 0.5, 0.5, 0.1104], ["Ga", 0.6667, 0.8333, 0.1104], ["Ga", 0.5, 0.0, 0.1104], ["Ga", 0.6667, 0.3333, 0.1104], ["Ga", 0.8333, 0.6667, 0.1104], ["Ga", 0.8333, 0.1667, 0.1104], ["N", 0.1667, 0.6667, 0.124], ["N", 0.3333, 1.0, 0.124], ["N", 0.1667, 0.1667, 0.124], ["N", 0.3333, 0.5, 0.124], ["N", 0.5, 0.8333, 0.124], ["N", 0.5, 0.3333, 0.124], ["N", 0.6667, 0.6667, 0.124], ["N", 0.8333, 1.0, 0.124], ["N", 0.6667, 0.1667, 0.124], ["N", 0.8333, 0.5, 0.124], ["N", 0.0, 0.8333, 0.124], ["N", 1.0, 0.3333, 0.124], ["Ga", 0.1667, 0.6667, 0.1656], ["Ga", 0.3333, 1.0, 0.1656], ["Ga", 0.1667, 0.1667, 0.1656], ["Ga", 0.3333, 0.5, 0.1656], ["Ga", 0.5, 0.8333, 0.1656], ["Ga", 0.5, 0.3333, 0.1656], ["Ga", 0.6667, 0.6667, 0.1656], ["Ga", 0.8333, 1.0, 0.1656], ["Ga", 0.6667, 0.1667, 0.1656], ["Ga", 0.8333, 0.5, 0.1656], ["Ga", 0.0, 0.8333, 0.1656], ["Ga", 1.0, 0.3333, 0.1656], ["N", 0.0, 0.5, 0.1792], ["N", 0.1667, 0.8333, 0.1792], ["N", 0.0, 0.0, 0.1792], ["N", 0.1667, 0.3333, 0.1792], ["N", 0.3333, 0.6667, 0.1792], ["N", 0.3333, 0.1667, 0.1792], ["N", 0.5, 0.5, 0.1792], ["N", 0.6667, 0.8333, 0.1792], ["N", 0.5, 0.0, 0.1792], ["N", 0.6667, 0.3333, 0.1792], ["N", 0.8333, 0.6667, 0.1792], ["N", 0.8333, 0.1667, 0.1792], ["Ga", 0.0, 0.5, 0.2208], ["Ga", 0.1667, 0.8333, 0.2208], ["Ga", 0.0, 0.0, 0.2208], ["Ga", 0.1667, 0.3333, 0.2208], ["Ga", 0.3333, 0.6667, 0.2208], ["Ga", 0.3333, 0.1667, 0.2208], ["Ga", 0.5, 0.5, 0.2208], ["Ga", 0.6667, 0.8333, 0.2208], ["Ga", 0.5, 0.0, 0.2208], ["Ga", 0.6667, 0.3333, 0.2208], ["Ga", 0.8333, 0.6667, 0.2208], ["Ga", 0.8333, 0.1667, 0.2208], ["N", 0.1667, 0.6667, 0.2344], ["N", 0.3333, 1.0, 0.2344], ["N", 0.1667, 0.1667, 0.2344], ["N", 0.3333, 0.5, 0.2344], ["N", 0.5, 0.8333, 0.2344], ["N", 0.5, 0.3333, 0.2344], ["N", 0.6667, 0.6667, 0.2344], ["N", 0.8333, 1.0, 0.2344], ["N", 0.6667, 0.1667, 0.2344], ["N", 0.8333, 0.5, 0.2344], ["N", 0.0, 0.8333, 0.2344], ["N", 1.0, 0.3333, 0.2344], ["H", 0.3333, 1.0, 0.2561], ["H", 0.1667, 0.1667, 0.2561], ["H", 0.3333, 0.5, 0.2561], ["H", 0.5, 0.8333, 0.2561], ["H", 0.6667, 0.6667, 0.2561], ["H", 0.6667, 0.1667, 0.2561], ["H", 0.8333, 0.5, 0.2561], ["H", 0.0, 0.8333, 0.2561], ["H", 1.0, 0.3333, 0.2561], ["O", 0.3069, 0.9028, 0.8316], ["Si", 0.4498, 0.4898, 0.7316], ["O", 0.2891, 0.8805, 0.7643], ["O", 0.5126, 0.7616, 0.9062], ["O", 0.0129, 0.4851, 0.9617], ["Si", 0.8723, 0.7727, 0.9361], ["O", 0.6287, 0.316, 0.9593], ["Si", 0.9028, 0.0643, 0.9364], ["O", 0.5311, 0.6, 0.7585], ["O", 0.9648, 0.7394, 0.9134], ["Si", 0.7034, 0.5404, 0.6486], ["O", 0.1586, 0.8619, 0.8758], ["O", 0.2831, 0.6556, 0.9615], ["O", 0.8658, 0.4039, 0.75], ["Si", 0.7016, 0.2428, 0.7464], ["Si", 0.4588, 0.211, 0.7853], ["Si", 0.6489, 0.8968, 0.8276], ["O", 0.1568, 0.8178, 0.9648], ["O", 0.7902, 0.7331, 0.7824], ["Si", 0.6862, 0.1854, 0.8097], ["O", 0.1664, 0.4902, 0.9172], ["O", 0.0514, 0.8663, 0.7702], ["O", 0.5116, 0.2737, 0.6766], ["Si", 0.6479, 0.8179, 0.9276], ["O", 0.7429, 0.1916, 0.7781], ["O", 0.8728, 0.1699, 0.6349], ["In", 0.1214, 0.3319, 0.8174], ["Si", 0.1281, 0.2946, 0.7474], ["Si", 0.492, 0.3207, 0.9474], ["O", 0.997, 0.9728, 0.6336], ["Si", 0.0052, 0.8383, 0.6467], ["O", 0.3506, 0.1847, 0.9598], ["O", 0.2958, 0.3747, 0.7439], ["O", 0.087, 0.3546, 0.8706], ["In", 0.0261, 0.1642, 0.6578], ["O", 0.6661, 0.049, 0.8267], ["O", 0.0957, 0.5201, 0.8228], ["O", 0.2798, 0.2989, 0.6277], ["O", 0.2907, 0.6186, 0.6371], ["O", 0.1456, 0.3883, 0.664], ["O", 0.5422, 0.4161, 0.725], ["O", 0.9574, 0.651, 0.8058], ["O", 0.6561, 0.086, 0.7312], ["O", 0.8449, 0.695, 0.6383], ["O", 0.1128, 0.5955, 0.6822], ["O", 0.4339, 0.8039, 0.7354], ["Si", 0.0959, 0.7428, 0.8995], ["Si", 0.1009, 0.2183, 0.8853], ["In", 0.3558, 0.4311, 0.6639], ["O", 0.5303, 0.1653, 0.8102], ["O", 0.2018, 0.993, 0.7248], ["O", 0.4462, 0.3372, 0.7995], ["Si", 0.4591, 0.4365, 0.8258], ["O", 0.4498, 0.1278, 0.6273], ["In", 0.8842, 0.0609, 0.7261], ["O", 0.0185, 0.1768, 0.9146], ["O", 0.3144, 0.6705, 0.7835], ["O", 0.6166, 0.8198, 0.7972], ["O", 0.5563, 0.5371, 0.639], ["O", 0.1421, 0.625, 0.7438], ["O", 0.7539, 0.9825, 0.9197], ["O", 0.707, 0.4158, 0.6328], ["Si", 0.9436, 0.7888, 0.7955], ["Si", 0.6251, 0.6821, 0.786], ["O", 0.7323, 0.738, 0.9183], ["O", 0.9719, 0.1312, 0.8155], ["Si", 0.4771, 0.1249, 0.6614], ["O", 0.1231, 0.8179, 0.6319], ["O", 0.3188, 0.4445, 0.8302], ["O", 0.8955, 0.1443, 0.9637], ["O", 0.368, 0.1211, 0.8697], ["In", 0.9219, 0.5215, 0.8404], ["O", 0.7118, 0.3177, 0.7128], ["Si", 0.4093, 0.2759, 0.8821], ["O", 0.4986, 0.4632, 0.9593], ["Si", 0.946, 0.0062, 0.8362], ["O", 0.7166, 0.5283, 0.6826], ["O", 0.5802, 0.8922, 0.6905], ["O", 0.0988, 0.367, 0.7755], ["Si", 0.4417, 0.7851, 0.8791], ["O", 0.4914, 0.3137, 0.9119], ["O", 0.5614, 0.2449, 0.7583], ["In", 0.2917, 0.7176, 0.8228], ["O", 0.4947, 0.3865, 0.8563], ["O", 0.0569, 0.1272, 0.751], ["O", 0.0439, 0.8735, 0.6801], ["O", 0.4255, 0.5407, 0.7011], ["O", 0.1879, 0.3786, 0.9633], ["Si", 0.1537, 0.4917, 0.9513], ["O", 0.4329, 0.929, 0.9596], ["Si", 0.2985, 0.7452, 0.7551], ["Si", 0.6824, 0.9954, 0.6652], ["O", 0.0312, 0.3031, 0.7216], ["O", 0.2898, 0.6394, 0.8711], ["O", 0.8423, 0.6765, 0.9627], ["O", 0.1743, 0.1486, 0.6836], ["O", 0.9441, 0.942, 0.9456], ["O", 0.3281, 0.0177, 0.6766], ["O", 0.8004, 0.3307, 0.8253], ["O", 0.2247, 0.759, 0.9184], ["Si", 0.1471, 0.5106, 0.885], ["O", 0.0082, 0.4911, 0.6332], ["O", 0.616, 0.8009, 0.9608], ["O", 0.984, 0.8933, 0.8228], ["O", 0.7812, 0.9094, 0.8446], ["O", 0.7079, 0.8861, 0.738], ["O", 0.2981, 0.1052, 0.7766], ["Si", 0.1907, 0.0136, 0.691], ["O", 0.6606, 0.8981, 0.6378], ["O", 0.2652, 0.2791, 0.8879], ["O", 0.5839, 0.5881, 0.8155], ["O", 0.4217, 0.9191, 0.8814], ["O", 0.0382, 0.5805, 0.8815], ["O", 0.0372, 0.0836, 0.8647], ["In", 0.997, 0.4693, 0.713], ["Si", 0.1386, 0.5294, 0.6534], ["Si", 0.5898, 0.9146, 0.7244], ["O", 0.508, 0.7945, 0.8472], ["Si", 0.3187, 0.9599, 0.8635], ["O", 0.838, 0.0606, 0.6829], ["Si", 0.2815, 0.8042, 0.9512], ["Si", 0.2079, 0.9654, 0.758], ["O", 0.6066, 0.0942, 0.6622], ["Si", 0.6204, 0.382, 0.7002], ["In", 0.0219, 0.5077, 0.779]]}, "definitions": "The barrier for holes is the channel's valence edge less the insulator's, and that for electrons is the insulator's conduction edge less the channel's. By our own rule, the glass's valence edge passes over one filled level for every 20 anions, which in oxides usually puts it 0.2 to 0.7 eV under the highest, and with nitrogen can put it further. Its conduction edge passes over up to as many empty levels that are spread over fewer than ten atoms.", "run_times": ["r²SCAN and HSE06 on the channel's crystal (4 atoms): 11 s on 16 vCPUs (Intel Xeon).", "melt, quench and vibrations of the glass with PET-MAD, 6 runs (116 atoms): 4,463 to 4,695 s each on 4 vCPUs (AMD EPYC).", "r²SCAN relaxation of the glass in the DFT code, 6 runs (116 atoms): 132 to 743 s each on 16 vCPUs (AMD EPYC, Intel Xeon).", "levels of the glass in the DFT code, once with HSE06 and twice with dielectric-dependent PBE0, 6 runs (116 atoms): 223 to 407 s each on 16 vCPUs (AMD EPYC).", "melt and quench of the insulator on the channel with PET-MAD, 10 runs (293 atoms): 1,203 to 4,029 s each on 16 vCPUs (AMD EPYC).", "r²SCAN relaxation of the stack in the DFT code, 10 runs (383 atoms): 276 to 1,122 s each on 16 vCPUs (AMD EPYC, Intel Xeon)."]}